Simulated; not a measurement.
{"formula": "Rb2Ag2GeSe4", "space_group": "Fddd", "property": "orbital make-up of the electronic states", "method": {"name": "r²SCAN+rVV10, with Löwdin's projections of the states", "program": "our DFT code", "known_error": "In our tests on 61 crystals, our DFT code and VASP agreed within 0.05 eV on a centre and 1 point on a share nine times in ten, but another choice of orbitals often changes a share by 10 to 60% of itself, and typically moves a centre by 0.1 eV, or by 0.3 for an early metal's d and 0.7 for a metal's p."}, "notes": ["Our DFT code projects the states on free atoms' orbitals, made orthogonal by Löwdin's method, and our own script averages over energy, so counts and shares are approximate.", "A shell's centre is the mean energy of the middle 80% of its filled states, over all its element's atoms, and its marks are the means around their 10% and 90% points. Its count includes its share of the bonds, so a formally empty shell has one too.", "Energies are from the valence-band top, and states are counted down to −12 eV, or −17 for Rb 4p, Ge 4s, Ge 4p and Se 4p. A shell may have gaps between its marks, so its centre is a mean and needn't be a level. Weight in a distant band can pull a mark far out, and the centre too.", "The shares of the highest filled and the lowest empty state are means over any states that are degenerate with them. Those within 0.3 eV can differ, since a flatter band nearby can outweigh that state.", "The rest of the states lies in shells that aren't named, such as most elements' outer s, or in no orbital, as between the atoms. Most metals' empty p shells aren't projected on, so their neighbours' counts and shares take in part of that weight.", "These states are calculated without spin–orbit coupling, which would split Rb 4p and Se 4p.", "The remaining notes are on the crystal's structure and ground state.", "r²SCAN+rVV10 puts Cu's and Ag's filled d levels too high, so such a compound's gap is typically 0.6 to 1.1 eV too narrow, and can close."], "values": {"filled_shells": {"Rb 4p": {"electrons_per_atom": 6.0, "centre_eV": -10.47, "lower_mark_eV": -10.6, "upper_mark_eV": -10.4}, "Ag 4d": {"electrons_per_atom": 9.8, "centre_eV": -3.25, "lower_mark_eV": -4.2, "upper_mark_eV": -1.9}, "Ge 4s": {"electrons_per_atom": 1.3, "centre_eV": -9.15, "lower_mark_eV": -13.6, "upper_mark_eV": -6.3}, "Ge 4p": {"electrons_per_atom": 2.3, "centre_eV": null, "lower_mark_eV": null, "upper_mark_eV": -1.9}, "Se 4p": {"electrons_per_atom": 4.8, "centre_eV": -1.93, "lower_mark_eV": -4.8, "upper_mark_eV": -0.5}}, "shares_within_0.3_eV_of_the_valence_band_top_percent": {"Se 4p": 71, "Ag 4d": 19, "Ge 4p": 1, "the rest": 9}, "shares_within_0.3_eV_of_the_conduction_band_bottom_percent": {"Se 4p": 48, "Ge 4s": 23, "Ag 4d": 4, "Ge 4p": 1, "the rest": 24}, "shares_of_the_highest_filled_state_percent": {"Se 4p": 68, "Ag 4d": 24, "the rest": 8}, "shares_of_the_lowest_empty_state_percent": {"Se 4p": 44, "Ge 4s": 22, "Ag 4d": 4, "the rest": 29}}, "structure": {"origin_choice": 2, "cell": {"a": 6.597, "b": 13.865, "c": 22.554}, "sites": [["Rb", "16g", 0.125, 0.125, 0.3106], ["Ag", "16g", 0.125, 0.125, 0.5549], ["Ge", "8a", 0.125, 0.125, 0.125], ["Se", "32h", 0.0713, 0.2694, 0.4355]], "relaxed_in": "r²SCAN+rVV10", "starting_structure": "a calculated one from the Open Quantum Materials Database"}, "ground_state": {"method": "r²SCAN+rVV10", "program": "our DFT code", "energy_above_hull_meV_per_atom": 0, "magnetic_order": "none"}, "notes_on_the_results": {"notes": ["Part of Ge 4p lies far down, among the s bands, which pull its lower mark down to −12.4 eV, and can pull its centre too, which comes out at −5.24 eV, so neither is given as a value.", "The highest energy at which Rb 4p holds most of the states is −10.27 eV, and the next band begins 2.50 eV above that."]}, "run_times": {"this_property": ["Our DFT code, r²SCAN+rVV10 single point with density of states (18 atoms, 5×5×5 k-mesh, 10×10×10 k-mesh for the density of states): 2.5 min on 16 vCPUs (Intel Xeon)."]}}